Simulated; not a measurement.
{"formula": "Cd2ZnSe3", "space_group": "Imm2", "property": "point defect", "of": {"defect": "Se on Zn's site"}, "method": {"name": "r²SCAN+rVV10 supercell at one k-point, searched from several starting structures in PBEsol, corrected for its size, and set against HSE06's band edges", "program": "VASP 6.6.1, with our DFT code for the band edges and the permittivity, and pydefect 0.10.1 for the correction", "known_error": "This sort of defect wasn't checked systematically, but donors' levels deeper than 0.1 eV were 0.4 eV from measured ones on average, and anion vacancies' 0.6 eV; formation energies were 0.5 eV off for Schottky and Frenkel pairs, nearly all in halides, and a like calculation of neutral oxygen vacancies was 0.8 eV off."}, "notes": ["Charges from +4 to −2 were calculated, in a supercell of 48 atoms whose images lie 10.3 Å apart. There, at one mean-value k-point, away from Γ, VASP relaxed 29 defect structures with PBEsol, and then, with r²SCAN+rVV10, the best at each charge that the defect held. A relaxation stops, often at its first step in the second functional, once it is predicted to gain under 4 meV more in the first or 8 meV in the second, and that gain is counted. One that runs out of steps may have up to 50 meV left. The size correction (after Kumagai and Oba) uses a static permittivity of 9.7 to 9.9 by axis.", "The remaining notes are on the crystal's structure and ground state.", "The gap in r²SCAN+rVV10 is typically 20 to 30% too narrow, by our tests."], "caution": "Some of these results are doubtful; see the notes after them.", "structure": {"cell": {"a": 4.179, "b": 12.61, "c": 5.976}, "sites": [["Cd", "4d", 0, 0.3367, 0], ["Zn", "2a", 0, 0, 0.0014], ["Se", "2b", 0, 0.5, 0.7237], ["Se", "4d", 0, 0.1586, 0.7676]], "relaxed_in": "r²SCAN+rVV10", "starting_structure": "a calculated one from the Alexandria database"}, "values": {"host_band_gap_eV": 1.71, "stable_charges": [2, 1, 0, -2], "further_charges_may_be_stable": true, "transition_levels": [{"charges": "+2/+1", "above_valence_band_eV": 0.22, "below_conduction_band_eV": 1.49}, {"charges": "+1/0", "above_valence_band_eV": 0.5, "below_conduction_band_eV": 1.21}, {"charges": "0/-2", "above_valence_band_eV": 1.56, "below_conduction_band_eV": 0.15}], "formation_energy_with_fermi_level_at_valence_band_top_eV": {"+2": 0.98, "+1": 1.2, "0": 1.7, "-1": 3.27, "-2": 4.81}, "formation_energy_with_fermi_level_in_mid_gap_eV": 1.7, "growth_for_these_energies": {"favours_the_defect": "most", "chemical_potentials_from_elements_at_0_K_eV": {"Se": 0.0, "Zn": -1.66}, "in_equilibrium_with": ["the phases into which the crystal would decompose, in its place", "elemental Se", "solid ZnSe from the Materials Project"]}, "opposite_growth": {"chemical_potentials_from_elements_at_0_K_eV": {"Se": -1.45, "Zn": -0.2}, "in_equilibrium_with": ["the phases into which the crystal would decompose, in its place", "elemental Cd", "solid CdSe from the Materials Project", "solid ZnSe from the Materials Project"], "adds_to_formation_energy_eV": 2.91}, "unpaired_electrons": {"+2": 0, "+1": 1, "0": 0, "-2": 0}, "capture_of_a_carrier": {"charge_before": 1, "captures": "electron", "zero_phonon_line_eV": 1.21, "relaxation_energy_eV": 0.57, "mean_phonon_energy_meV": 19, "huang_rhys_factor": 30.0, "classical_barrier_to_nonradiative_capture_eV": 0.18, "emission_peak_if_radiative_eV": 0.64, "emission_width_at_300_K_eV": 0.41}}, "ground_state": {"method": "r²SCAN+rVV10", "program": "our DFT code", "energy_above_hull_meV_per_atom": 8, "magnetic_order": "none"}, "notes_on_the_results": {"notes": ["Aligned by the mean electrostatic potential, HSE06's valence-band top lies 0.29 eV below r²SCAN+rVV10's, and its conduction-band bottom 0.25 eV above r²SCAN+rVV10's, whose gap is 1.17 eV with the supercell's settings. Unless it is said below, a deep level stays put while those edges move, so its depth changes by that edge's shift.", "The level (0/−2) takes more than one electron at once, but there the charge −1 lies 0.02 eV higher, so near that a negative U isn't shown.", "At a charge of +2, it has 4 Se at 2.48 to 2.67 Å, where Zn had 4 Se at 2.44 to 2.48 Å. At a charge of +1, with one unpaired electron and 71% of the atoms' spin on two Se, it has 3 Se at 2.51 to 2.62 Å, where Zn had 4 Se at 2.44 to 2.48 Å (of which 1 Se is now 3.08 Å away), and lies 0.5 Å off the site. At a charge of 0, it has 3 Se at 2.55 to 2.58 Å, where Zn had 4 Se at 2.44 to 2.48 Å (of which 1 Se is now 3.38 Å away), and lies 0.9 Å off the site. At a charge of −2, it has 1 Se at 2.44 Å and 2 Cd at 2.74 Å, where Zn had 4 Se at 2.44 to 2.48 Å (of which 3 Se are now 3.09 to 3.51 Å away), and lies 1.8 Å off the site, and one Se atom has moved 1.4 Å away from the defect's site.", "These energies put the crystal 8 meV per atom above its competing phases of other formulas, which is within the functional's error, so it is taken as level with them, which narrows the chemical potentials' range or fixes them.", "At a charge of +1 the defect can capture an electron from the conduction-band bottom, which frees 1.21 eV. The atoms then move, by 4.3 amu^½ Å in mass-weighted distance, and give 0.57 eV to phonons, so the emission peaks at 0.64 eV. Of that relaxation, 0.09 eV is the correction for the cell's size, mostly for the ions' polarisation beyond it. The motion and its forces are only those within the cell. By the forces that set off that motion, the phonons' mean energy is 19 meV, and so the Huang–Rhys factor is 30. That makes the band 0.25 eV wide at half its height in the cold, and 0.41 eV at 300 K. The two states' parabolas cross 0.18 eV up, which is the classical barrier to capture without light. Any error in HSE06's gap passes into these energies. Stiff modes rule the phonons' mean energy, so the Huang–Rhys factor is a lower bound. In our tests in GaN, this method's emission peaks were 0.15 to 0.9 eV too low.", "That near the valence-band top, and at so high a charge, (+2/+1) may not lie in the gap at all, given the error of the correction for the cell's size. That near the conduction-band bottom, and at so high a charge, (0/−2) may not lie in the gap at all, given the error of the correction for the cell's size.", "The level (+2/+1) lies inside r²SCAN's own valence band, and would leave the gap if it moved with that edge to HSE06's. The level (0/−2) lies inside r²SCAN's own conduction band, and would leave the gap if it moved with that edge to HSE06's. Only the nearest neighbours are listed, so longer bonds may be left out."]}, "run_times": {"this_property": ["Our DFT code, r²SCAN single point, 2 runs (6 atoms): 7 s (64 k-points) and 7 s (243 k-points) on 4 vCPUs.", "Our DFT code, r²SCAN single point with band energies (6 atoms, 64 k-points, bands at 78 k-points): 6 s on 16 vCPUs (AMD EPYC).", "Our DFT code, r²SCAN single point with band energies, 2 runs (6 atoms, bands at 4 k-points): 8 s (64 k-points) and 11 s (135 k-points) on 4 vCPUs.", "Our DFT code, HSE06 single point (6 atoms, 135 k-points): 52 s on 16 vCPUs (AMD EPYC).", "Our DFT code, r²SCAN DFPT Γ-point phonons, permittivity and Born charges with their ground state (6 atoms, 144 k-points, 576-point k-mesh for the density and further k-points of its own for the field's response): 87 s on 16 vCPUs (AMD EPYC).", "pydefect, finite-size charge corrections, 28 runs: 2 to 4 s each on 4 vCPUs (AMD EPYC), summing to 74 s.", "Its runs, timed or not, include those on the perfect crystal, and any on an element, but not those behind its hull of competing phases."]}}